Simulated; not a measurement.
{"formula": "ZrCr2", "space_group": "I4_1/amd", "property": "magnetic moments under pressure", "method": {"name": "r²SCAN, from cells of slightly less and more volume with the shape and atoms relaxed, at 0 K", "program": "dft", "known_error": "In our tests of r²SCAN on three strongly magnetic metals, the net moment's fall with pressure was within 12% of the measured one in two of them, but three times too small in YFe₂, and in 29 crystals whose d ln m/d ln V was 1 or more, another meta-GGA found no magnetic order in half, and typically differed by a factor of two in the rest."}, "notes": ["r²SCAN can give V, Cr or Mn moments that are too large, or that the real metal lacks, and may then make it far too soft. In one test, on ten metals in which a third or more of the atoms were of those elements and had at least 1 μB, three bulk moduli were 24 to 43% below the measured ones, and the rest within 18%.", "The remaining notes are on the crystal's structure and ground state.", "r²SCAN puts the magnetic metals Cr, Fe and Co too low in energy beside many of their compounds, so one that has been made can seem unstable, most of all where that element is among its competing phases.", "r²SCAN can give a metal moments that are too large, or that the real one lacks, and can choose the wrong order.", "r²SCAN's large moments on Cr made several metals' volumes over 5% too large in our tests."], "caution": "The crystal's structure or ground state is in some doubt; see the notes after the results.", "structure": {"origin_choice": 2, "cell": {"a": 5.372, "c": 6.942}, "sites": [["Zr", "4a", 0, 0.75, 0.125], ["Cr", "8d", 0, 0, 0.5]], "relaxed_in": "r²SCAN", "starting_structure": "a measured one from the Crystallography Open Database"}, "values": {"log_moment_slope_with_log_volume": 1.87, "hydrostatic_bulk_modulus_GPa": 83.9}, "measured": ["Measured on ZrCr2 (C15, Fd-3m): bulk modulus 162 GPa."], "ground_state": {"method": "r²SCAN", "program": "dft", "energy_above_hull_meV_per_atom": 119, "magnetic_order": "antiferromagnetic"}, "notes_on_the_results": {"notes": ["With 2% less and more volume (steps of 0.02 in ln V), and the shape and atoms relaxed, in the same magnetic order, the pressure changes by +1.70 and −1.66 GPa, which is a bulk modulus of 83.9 GPa. Each 1% of volume changes a by 0.34% and c by 0.32%.", "The integral of the spin density's size, which is 2.10 μB per atom, changes by −3.99% when squeezed and by +3.49% when stretched, so d ln m/d ln V is 1.87.", "The remaining notes are on the crystal's structure and ground state.", "Its volume ends 7% larger than in the measured structure from which it began, which is beyond the usual error.", "The crystal's relaxation began in space group Fd-3m with 6 atoms in the primitive cell, and didn't keep that symmetry."]}, "run_times": {"this_property": ["r²SCAN relaxation in a fixed cell, 7 runs (6 atoms, 10×10×10 k-mesh, spin-polarised, 1 step): 27 to 68 s each on 16 vCPUs, summing to 4.4 min."]}}